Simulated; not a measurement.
{"formula": "SrMg3Ga2", "space_group": "C2/m", "property": "plasma frequency and Fermi velocity", "method": {"name": "r²SCAN", "program": "The DFT code and BoltzTraP2 26.3.1", "known_error": "In our tests on 28 metals, its plasma frequencies missed the measured ones by 13% in the median and were mostly too high, most of all in the magnets Fe and FeSn, at 1.7 and 2.6 times the measured."}, "notes": ["BoltzTraP2 interpolated the bands from 1564 irreducible k-points. The sums over the Fermi surface are at 300 K, without spin–orbit coupling. The plasma frequency is Drude's, unscreened. All electrons are taken to have one mean free path λ, which isn't calculated. Correlations that make electrons heavier are left out."], "structure": {"cell": {"a": 16.456, "b": 4.539, "c": 8.561, "beta": 115.13}, "sites": [["Sr", "4i", 0.1507, 0, 0.071], ["Mg", "4i", 0.0386, 0, 0.3607], ["Mg", "4i", 0.3188, 0, 0.5529], ["Mg", "4i", 0.4028, 0, 0.3065], ["Ga", "4i", 0.1892, 0, 0.6877], ["Ga", "4i", 0.4809, 0, 0.8457]], "relaxed_in": "r²SCAN", "starting_structure": "a calculated one from the Alexandria database"}, "values": {"plasma_frequency_eV": 3.75, "rms_fermi_velocity_1e5_m_per_s": 6.19, "resistivity_times_mean_free_path_1e-16_ohm_m2": 22.8, "lowest_plasma_frequency_eV": 2.7, "highest_plasma_frequency_eV": 4.43, "resistivity_times_mean_free_path_along_best_axis_1e-16_ohm_m2": 16.7, "resistivity_times_mean_free_path_along_worst_axis_1e-16_ohm_m2": 37.8}, "ground_state": {"method": "r²SCAN", "program": "dft", "energy_above_hull_meV_per_atom": 16, "magnetic_order": "none"}, "notes_on_the_results": {"notes": ["The plasma frequency is 4.43 eV along b, 3.91 at 12° from a and 2.70 at 12° from the normal to the ab plane, with a root mean square of 3.75. On their own k-mesh, these sums have 0.34 states per eV and atom at the Fermi level.", "The resistivity times λ is 16.7 × 10⁻¹⁶ Ω m² along b, 22.2 at 13° from a and 37.8 at 13° from the normal to the ab plane, with a harmonic mean of 22.8."]}, "run_times": {"this_property": ["r²SCAN single point with band energies, 7 runs (12 atoms, 200 k-points): from 12 s (bands at 86 k-points) to 48 s (bands at 1,564 k-points) on 16 vCPUs (AMD EPYC), summing to 2.5 min.", "BoltzTraP2, band interpolation and Boltzmann transport, 4 runs (12 atoms, 7 bands): from 4 s (86 irreducible k-points) to 11 s (1,564 irreducible k-points) on 4 vCPUs (Intel Xeon), summing to 26 s.", "Together these used 42 vCPU-minutes."]}}